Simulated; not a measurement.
{"formula": "K2NaRuCl6", "space_group": "C2/m", "property": "effective masses", "method": {"name": "r²SCAN+rVV10 without spin–orbit coupling or phonons, as the bare bands' conductivity masses, averaged over each edge's carriers at 300 K", "program": "The DFT code and BoltzTraP2 26.3.1"}, "notes": ["A carrier's mass is the harmonic mean over directions.", "The distance to the next band is the least at one k-point, among the states within 0.1 eV of the edge.", "A density-of-states mass is that of one band with both spins which would hold as many carriers.", "The moments are held in their order, which a real crystal may have lost at 300 K. Another order, even of nearly the same energy, can halve or double a heavy mass.", "Coordinates of k are in the reciprocal axes of the conventional cell.", "The remaining notes are on the crystal's structure and ground state.", "Without a U, the gap in r²SCAN+rVV10 of a compound with moments on an open d shell can be several times too narrow.", "r²SCAN+rVV10 can choose the wrong magnetic order, or give one to a crystal that really has none."], "caution": "Some of these results are doubtful; see the notes after them.", "structure": {"cell": {"a": 11.988, "b": 6.938, "c": 7.22, "beta": 124.8}, "sites": [["K", "4i", 0.2456, 0, 0.7419], ["Na", "2a", 0, 0, 0], ["Ru", "2d", 0, 0.5, 0.5], ["Cl", "4i", 0.2678, 0, 0.1912], ["Cl", "8j", 0.0428, 0.2601, 0.3147]], "relaxed_in": "r²SCAN+rVV10", "starting_structure": "a calculated one from the Alexandria database"}, "values": {"electron_mass_mₑ": 4.0, "electron_masses_by_direction_mₑ": {"along b": 2.3, "at 9° from a": 4.1, "at 9° from the normal to the ab plane": 16}, "electron_density_of_states_mass_mₑ": 2.5, "effective_density_of_conduction_states_at_300_K_per_cm3": 1e+20, "conduction_bottom_at": "Γ", "distance_to_the_next_conduction_band_of_its_spin_eV": 1.6, "distance_to_the_conduction_bottom_of_the_other_spin_eV": 1.15, "hole_mass_mₑ": 3.5, "hole_masses_by_direction_mₑ": {"at 11° from the normal to the ab plane": 2.6, "along b": 3.3, "at 11° from a": 5.6}, "hole_density_of_states_mass_mₑ": 2.4, "effective_density_of_valence_states_at_300_K_per_cm3": 9.4e+19, "valence_top_at": "zone-boundary point k = (1, 0, 0)", "distance_to_the_next_valence_band_of_its_spin_eV": 0.13, "distance_to_the_valence_top_of_the_other_spin_eV": 0.34}, "ground_state": {"method": "r²SCAN+rVV10", "program": "dft", "energy_above_hull_meV_per_atom": 22, "magnetic_order": "ferromagnetic", "kind_of_order_is_decided_in_this_method": false}, "notes_on_the_results": {"notes": ["The gap of these bands, 0.40 eV, is well under HSE06's, 1.90, so their edges may be other states than the real ones, or have other shapes.", "The remaining notes are on the crystal's structure and ground state.", "The crystal's relaxation began in space group Fm-3m with 10 atoms in the primitive cell, and didn't keep that symmetry.", "The magnetic order is undecided, since the lowest states are too close to rank with confidence.", "The gap depends on the order: in r²SCAN+rVV10 and on the same k-points, another state, with opposed spins and no net moment, has a gap that is 0.15 eV wider.", "The ground state leaves out spin–orbit coupling, which is strong on Ru, and can change or remove the moments, and with them the order and any gap."], "on_the_method": {"known_error": "We have no test on magnets or on bands as narrow as its electrons' and holes', whose masses depend strongly on the functional, and whose real carriers often hop as small polarons."}}, "run_times": {"this_property": ["r²SCAN+rVV10 single point with band energies, 5 runs (10 atoms, 160 k-points, spin-polarised): from 38 s (bands at 73 k-points) to 51 s (bands at 57 k-points) on 16 vCPUs (Intel Xeon), summing to 3.7 min.", "BoltzTraP2, band interpolation and Boltzmann transport (10 atoms, 4 bands, 393 irreducible k-points): 7 s on 4 vCPUs (AMD EPYC).", "Together these used 60 vCPU-minutes."]}}